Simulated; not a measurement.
{"formula": "KLiSeCl6", "space_group": "P312", "property": "band gap", "method": {"name": "HSE06, without phonons or spin–orbit coupling, but for the values that name the coupling", "program": "dft", "known_error": "In our tests on 150 semiconductors to which it gave 1 to 4 eV, HSE06 missed the measured gap by 0.3 eV on average, and was up to about 1 eV too narrow in ionic ones."}, "notes": ["HSE06's band edges were sought on its k-mesh, at points where the ground state's bands lie at or near their edges, and where its own levels pointed to a narrower gap. So a place that symmetry doesn't fix is usually taken from those bands, and is only rough.", "The change that spin–orbit coupling makes to the gap is from HSE06 made self-consistent with it.", "In our tests on 16 gaps under 4 eV, HSE06 with the coupling was 0.2 eV narrower than measured on average, and it can be 1 eV narrower in an ionic crystal.", "Coordinates of k are in the reciprocal axes of the conventional cell."], "structure": {"cell": {"a": 6.411, "c": 6.743}, "sites": [["K", "1a", 0, 0, 0], ["Li", "1d", "1/3", "2/3", 0.5], ["Se", "1f", "2/3", "1/3", 0.5], ["Cl", "6l", 0.3743, 0.0127, 0.7075]], "relaxed_in": "r²SCAN+rVV10", "starting_structure": "a calculated one from the Alexandria database"}, "values": {"band_gap_eV": 3.83, "gap_type": "indirect, but nearly direct", "valence_top_at": "near k = (0.19, 0.14, 0.44)", "conduction_bottom_at": "near k = (0.31, 0.31, 0.22)", "least_direct_gap_eV": 3.85, "least_direct_gap_at": "near k = (0.33, 0.33, 0.26)", "band_gap_with_spin_orbit_eV": 3.68, "least_direct_gap_with_spin_orbit_eV": 3.7}, "ground_state": {"method": "r²SCAN+rVV10", "program": "dft", "energy_above_hull_meV_per_atom": 51, "band_gap_eV": 3.21, "magnetic_order": "none"}, "run_times": {"this_property": ["HSE06 single point with band energies (9 atoms, 3×3×3 k-mesh, bands at 6 k-points): 22 s on 16 vCPUs (Intel Xeon).", "r²SCAN+SOC single point with band energies (9 atoms, 3×3×3 k-mesh, with a search for the band edges over many further k-points): 18 s on 16 vCPUs (Intel Xeon).", "HSE06+SOC single point with band energies (9 atoms, 3×3×3 k-mesh, bands at 4 k-points): 2.8 min on 16 vCPUs (Intel Xeon).", "r²SCAN single point, 2 runs (9 atoms): 8 s (4×4×4 k-mesh) and 16 s (192 k-points) on 4 vCPUs (Intel Xeon).", "r²SCAN single point with band energies, 3 runs (9 atoms, 4×4×4 k-mesh): from 15 s (bands at 24 k-points) to 23 s (bands at 56 k-points) on 4 vCPUs (Intel Xeon), summing to 59 s.", "Together these used 60 vCPU-minutes."]}}